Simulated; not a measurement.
{"step": "Ru(CH3)Cp(CO)2* → Ru(CH3)Cp(CO)* + CO*", "abbreviations": {"Cp": "cyclopentadienyl, C5H5"}, "face": "Ru(0001)", "about": "Part of a network of reactions for the thermal atomic layer deposition of Ru on itself. The slab was cut from the crystal at rev-vdW-DF2's lattice (a = 2.711, c = 4.276 Å), and is 6.4 Å thick, with its lowest 50% of atoms held. In rev-vdW-DF2's tests of this slab with Cl, CO and an adatom, a finer k-mesh than the energies' moved an energy of adsorption by up to 0.01 eV (0.5%), a wider cell (where the site was the same) by 0.01 eV (0.6%), and more held layers by 0.07 eV (3.3%), where the percentages are of those energies' mean size.", "method": "Plane-wave PAW DFT in our DFT code. rev-vdW-DF2 made the structures and vibrations, from starts that learned potentials proposed, and r²SCAN+rVV10, optB88-vdW and RPBE are single points on those structures. optB88-vdW is close kin to rev-vdW-DF2, so their agreement shows little, and RPBE has no dispersion, so it binds large fragments too weakly. A star marks what is adsorbed. Each fragment is alone in its cell on a clean face, where a film that grows is crowded and rough. Energies are electronic, with no zero-point energy unless they say so. The slab is Ru100, with its lowest 50 atoms held, in a cell of 1.59 nm² by 25 Å, with a dipole correction. Its k-mesh is 2×2 shifted for structures and 3×3 shifted for energies, which are extrapolated from a Gaussian smearing of 0.2 eV. Each energy had a search for lower electronic states. rev-vdW-DF2's also tested for a magnet, and the other methods have spin only where it found one. Wavenumbers are with the slab held still, so by the reduced mass the stretch of a bond to one of its atoms is too low, by up to about half where that atom is much the lighter. Reactants and products are each at their lowest found, and apart, from runs that aren't among those timed here. For a metal complex that any cycle doses, a whole silane, H2, O2, O3 and N2O, that is only among the forms in which it lands from the gas. Free molecules and solids were relaxed in rev-vdW-DF2 too, in cells and meshes of their own, and each method has one cutoff for them and the slab. Atoms count as bonded within 1.22 times the sum of their covalent radii plus 0.1 Å, and hollows of different stacking aren't told apart.", "search": "The learned potential PET-MAD began 18 scans and 40 guesses with the bonds half made, and refined the lowest, which it also tried at 24 other places. Another learned potential climbed from 32 copies of the lowest tops. DFT tried 4 of the lowest paths, and a lower one may exist. Moves between sites and conformers are taken to be faster than the step. One calculator jumped between all these structures, which is the likely cause of any warning on its trajectory's energy.", "known_errors": ["Against 15 barriers of small molecules on Ru, Rh, Ir and NiAl, derived from measurements (three are those of functionals that match molecular beams, one of them RPBE), the mean absolute error was 0.41 eV (46% of the mean size) in rev-vdW-DF2, 0.50 (55%) in r²SCAN+rVV10, 0.35 (39%) in optB88-vdW and 0.16 (18%) in RPBE. On average rev-vdW-DF2 put the 7 from the gas 0.56 eV (77%) too low, the 5 splittings on the surface 0.29 eV (31%) too low and the 3 recombinations 0.28 eV (22%) too high. In rev-vdW-DF2, 29 differences between them of over 0.2 eV (0.87 on average) were 58% off, and 86% had the right sign. So rev-vdW-DF2 missed our pass mark (0.2 eV and 25%, with differences under 50% off and 85% right in sign). RPBE met it. Trends between faces are barely tested. No measured case had a halogen, a precursor or a large ligand, or was on Mo or a silicide.", "In all 26 whole reactions that were checked against tabulated enthalpies (of metal halides, carbonyls and RuO₄), all four methods put the way from the gaseous precursor to the film too far uphill, by a mean 1.6 to 1.9 eV a molecule (47% to 57% of the mean size). Their spread doesn't show this error, and how it's shared among the steps is unknown.", "A random 162 steps were searched again on PET-MAD alone, about three times as hard and from another seed. In rev-vdW-DF2 its top was over 0.1 eV lower (about 14% of a typical barrier) in 24, and that much higher in 11. Only 10 of the lower ones were converged saddles that lead to the products, and those were at most 0.5 eV lower.", "As a test of the program alone, VASP made r²SCAN+rVV10 single points on the same structures for 1099 steps of smaller fragments without spin. Its barriers differed from our DFT code's by a mean 0.004 eV (0.6% of their mean size), and by at most 0.03."], "outcome": "The top is a saddle that was converged on DFT's forces, with a negative curvature along its mode. DFT relaxations from its two sides gave the structures before and after it. Those could stop at 0.05 eV/Å, so either may be a shelf and no true minimum.", "top_above_the_reactants_eV": {"rev-vdW-DF2": 0.19, "r²SCAN+rVV10": 0.21, "optB88-vdW": 0.07, "RPBE": -0.02, "range": "0.23 eV, 188% of their mean size (0.14 eV without RPBE)"}, "top_above_the_free_molecule_eV": {"rev-vdW-DF2": -2.64, "r²SCAN+rVV10": -3.13, "optB88-vdW": -2.58, "RPBE": -0.44, "range": "2.69 eV, 122% of their mean size (0.55 eV without RPBE)", "signs": "agree"}, "reaction_energy_eV": {"r²SCAN+rVV10": -0.58, "optB88-vdW": -0.54, "RPBE": -0.8, "signs": "agree"}, "rates": {"about": "By transition-state theory, at kT/h over the highest in free energy of the top and the two sides, with no tunnelling, diffusion or count of equivalent paths. Where two fragments meet, a constant is per site, and is to be multiplied by both coverages. The adsorbate's atoms vibrate harmonically on a rigid slab, with imaginary modes and those under 50 cm⁻¹ raised to that, which understates the entropy of what is loosely bound.", "°C": [200, 300, 400], "forward": {"rev-vdW-DF2_zero_point_change_to_the_top_eV": 0.0, "rev-vdW-DF2_prefactor_over_the_top_at_300_°C_per_s": "7.9e+12", "log10_rate_constant_per_s": {"rev-vdW-DF2": [10.9, 11.2, 11.5], "r²SCAN+rVV10": [10.7, 11.1, 11.4], "optB88-vdW": [12.1, 12.3, 12.4], "RPBE": [13.0, 13.1, 13.1], "range": [2.3, 2.0, 1.7], "range_without_RPBE": [1.4, 1.2, 1.0]}}, "backward": {"rev-vdW-DF2_zero_point_change_to_the_top_eV": 0.06, "rev-vdW-DF2_prefactor_over_the_top_at_300_°C_per_s": "1.8e+12", "log10_rate_constant_per_s": {"rev-vdW-DF2": [4.1, 5.5, 6.5], "r²SCAN+rVV10": [3.3, 4.9, 6.0], "optB88-vdW": [5.1, 6.4, 7.3], "RPBE": [3.2, 4.9, 6.0], "range": [1.9, 1.5, 1.3], "range_without_RPBE": [1.8, 1.5, 1.3]}}, "from_the_gas": {"about": "Of an ideal gas that is trapped at every collision, and then either leaves or takes this step, on 15 sites a nm².", "collisions_per_site_and_s_at_10_Pa": [5200.0, 4800.0, 4400.0], "log10_chance_per_collision": {"rev-vdW-DF2": [0.0, 0.0, 0.0], "r²SCAN+rVV10": [0.0, 0.0, 0.0], "optB88-vdW": [0.0, 0.0, 0.0], "RPBE": [-1.8, -2.5, -2.9], "range": [1.8, 2.5, 2.9], "range_without_RPBE": [0.0, 0.0, 0.0]}}}, "in_rev-vdW-DF2": {"apart": {"Ru(CH3)Cp(CO)2*": "Ru to 3 Ru; C to 3 Ru (×2); O to 1 Ru (×2)", "Ru(CH3)Cp(CO)*": "Ru to 3 Ru; C to 1 Ru; H to 1 Ru; C to 2 Ru; O to 1 Ru", "CO*": "C to 1 Ru"}, "along_the_path": {"before": {"eV_against_the_top_on_the_structures_mesh": 0.0, "parting_Ru1–C16_Å": 2.23, "bonded": "Ru to 3 Ru; C to 1 Ru (×2); O to 1 Ru"}, "top": {"eV_against_the_top_on_the_structures_mesh": 0.0, "parting_Ru1–C16_Å": 2.36, "bonded": "Ru to 3 Ru; C to 1 Ru (×2); O to 1 Ru"}, "after": {"eV_against_the_top_on_the_structures_mesh": -0.31, "parting_Ru1–C16_Å": 3.3, "bonded": "Ru to 3 Ru; C to 3 Ru; C to 1 Ru; O to 1 Ru"}}, "at_the_top": {"bonds_to_the_slab_Å": {"Ru1–Ru(s)": [2.71, 2.81, 3.12], "C16–Ru(s)": [1.9], "C18–Ru(s)": [1.99], "O19–Ru(s)": [2.28]}, "own_bonds_Å": {"Ru1–C2": 2.19, "Ru1–C6": 2.25, "Ru1–C8": 2.33, "C6–C8": 1.42, "Ru1–C10": 2.33, "C8–C10": 1.43, "Ru1–C12": 2.22, "C10–C12": 1.44, "Ru1–C14": 2.19, "C6–C14": 1.44, "C12–C14": 1.43, "Ru1–C16": 2.36, "C16–O17": 1.19, "Ru1–C18": 1.99, "C18–O19": 1.23}, "bader_charges_e": {"Ru1": 0.64, "C2": -0.16, "C6": -0.07, "C8": -0.08, "C10": -0.12, "C12": -0.09, "C14": -0.09, "C16": 0.72, "O17": -1.13, "C18": 0.57, "O19": -1.11}, "work_function_eV": {"clean": 5.29, "with_it": 4.59}, "d_band_centre_of_the_bonded_atoms_when_clean_eV": -1.46, "largest_move_of_a_slab_atom_Å": 0.17, "wavenumbers_cm-1": "8 42 54 57 74 82 112 133 155 212 217 255 258 297 307 333 355 399 411 430 462 474 561 567 581 756 772 807 813 817 826 845 890 915 982 991 1033 1044 1102 1193 1237 1332 1343 1387 1400 1403 1412 1512 1763 2849 3000 3059 3065 3105 3140 3147 3158", "structure_Å": "Ru1 0.00 0.00 2.46; C2 -0.53 -1.95 3.29; H3 -1.48 -1.87 3.83; H4 0.28 -2.28 3.95; H5 -0.66 -2.71 2.49; C6 -0.45 0.67 4.56; H7 -1.07 0.07 5.22; C8 -0.91 1.73 3.73; H9 -1.94 2.06 3.64; C10 0.20 2.26 3.01; H11 0.19 3.15 2.38; C12 1.36 1.49 3.38; H13 2.37 1.65 3.01; C14 0.96 0.52 4.36; H15 1.62 -0.19 4.86; C16 -2.28 -0.31 1.94; O17 -3.11 -0.31 2.78; C18 1.42 -1.23 1.82; O19 2.17 -2.12 2.20; Ru(s) -1.58 -0.38 0.17; Ru(s) -0.18 1.96 0.04; Ru(s) 1.19 -0.35 0.05; Ru(s) 2.54 -2.73 0.03"}}, "notes": ["Whatever has over nine atoms other than H is in a wider cell than the rest. Each energy is taken against its own cell's clean slab."], "doubts": ["Some of these results are doubtful; see the notes after them."], "notes_on_the_results": {"doubts": ["On a rigid slab the saddle has no imaginary mode, so its lowest one is left out of the rates.", "On PET-MAD the molecule broke as it landed in 16 of 112 tries, so it probably also has a faster way to split than this one."]}, "run_times": ["a search for a fragment's poses with the learned potential PET-MAD (119 atoms): 1,992 s on 16 vCPUs (Intel Xeon).", "a search for a step's saddles with the learned potential PET-MAD (119 atoms): 1,547 s on 16 vCPUs (Intel Xeon).", "rev-vdW-DF2 search for a saddle and its ends in our DFT code, with the learned potential PET-MAD choosing the steps, 2 runs (119 atoms): 2,334 to 3,044 s each on 16 vCPUs (AMD EPYC, Intel Xeon).", "rev-vdW-DF2 relaxation of a slab in our DFT code (100 atoms): 82 s on 16 vCPUs (AMD EPYC).", "rev-vdW-DF2 single point on a slab in our DFT code, with a search for lower electronic states, 3 runs (100 to 119 atoms): 47 to 856 s each on 16 vCPUs (AMD EPYC).", "r²SCAN+rVV10 single point on a slab in our DFT code, with a search for lower electronic states, 2 runs (100 to 119 atoms): 266 to 502 s each on 16 vCPUs (AMD EPYC).", "optB88-vdW single point on a slab in our DFT code, with a search for lower electronic states, 2 runs (100 to 119 atoms): 78 to 166 s each on 16 vCPUs (AMD EPYC, Intel Xeon).", "RPBE single point on a slab in our DFT code, with a search for lower electronic states, 2 runs (100 to 119 atoms): 54 to 270 s each on 16 vCPUs (AMD EPYC, Intel Xeon).", "searches for saddles and their ends with a learned potential, and not DFT (119 atoms): 11 s on one shared H100.", "rev-vdW-DF2 force constants of an adsorbate by finite differences in our DFT code, 4 runs (119 atoms): 1,236 to 1,658 s each on 16 vCPUs (AMD EPYC, Intel Xeon)."]}